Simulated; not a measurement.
{"title": "Diffusion of Co through RhAl, by Al vacancies", "series": ["Co in intermetallic compounds, on a host atom's site", "Guests in RhAl, on the Al site"], "method": "Plane-wave PAW DFT in our DFT code, in a neutral periodic cell of the ideal crystal, of fixed size, at 0 K, with no zero-point energy or spin–orbit coupling. The learned potential PET-OMat-S 1.0 proposed starting structures, and gives none of the values. r²SCAN relaxed them with quicker settings: a 2×2×2 k-mesh, a smearing of 0.2 eV, coarser grids, larger cores for a host's late metals, and plane waves that fade out around 390 eV. r²SCAN's energies are single points at those structures, on a 8×8×8 mesh (interpolated from a coarser one) with that cutoff at 510 eV and a search for lower electronic and magnetic states, and are extrapolated from a smearing of 0.1 eV to none. PBEsol, RPBE and optB86b-vdW gave single points on the coarse mesh, with spin only where r²SCAN has moments and with those structures stretched to each one's own lattice, and take r²SCAN's correction for the mesh.", "search": "The potential found 14 forms and tried 59 paths between them. r²SCAN then made 14 relaxations, screened the saddles that could matter by single points, and made 4 climbing-image elastic bands, from bent starts. No saddle's vibrations were calculated. The search allows one vacancy, within 5.4 Å of the guest, and at most one host atom on a wrong site, so it leaves out clusters of vacancies. This is diffusion through the perfect lattice, while in a real film grain boundaries are often much faster.", "definitions": "The migration barrier is the highest saddle of the lowest path found on which the guest can travel without end, over the defect's lowest form. The pair has to travel as a whole, so the vacancy must also get round the guest, or leave it and come back. A binding energy is positive where the two attract. The activation energies are the highest saddle over the lone guest on its site, with and without the cost of making the vacancy, and hold at low temperature while few guests are paired. But where a vacancy costs less than the binding energy, most guests on these sites are paired in equilibrium, so the one with equilibrium vacancies counts from the pair, and equals the migration barrier. Clusters aren't allowed for. A guest that prefers another sort of site has to pay that difference too. A removed host atom goes to a reservoir at either of two limits. Each is where the host meets that pure element (face-centred cubic Rh; face-centred cubic Al) or, if that comes first, where the other element's vacancies cost nothing. Each method has its own limits, which are named as in r²SCAN. These are outer bounds, which ignore antisites, the host's other compounds and any that the guest would form. A relaxation volume is by how much the defect would swell a free crystal, and directions are on the conventional cell's three axes.", "known_errors": "Against measurements, the main method's activation energies with equilibrium vacancies, taken at a pure element's chemical potential or midway between the two and not at these records' narrower limits, were 51% off on average (2.25 eV, and at worst 101% too high, for Mo in MoSi₂) for 10 cases in TiC, ZrC, NbC, NiAl, MoSi₂, TiSi₂, CoSi₂ and TiN, and 9 were too high. That misses our mark for the values. The other functionals erred alike. The cell's size and the search's limits explain a part. The rest, which wasn't tested, is probably that real samples are off stoichiometry, and diffuse by clusters of defects or along boundaries. So diffusion in a real film may be many decades faster. The barrier wasn't checked apart from the other terms. In tests, a final mesh 1.6 times as dense moved 9 barriers by 0.01 eV on average (0.4% of their size, and 0.03 eV at most), and 21 vacancies' formation energies by 0.03 eV on average (1.4% of their size, and 0.13 eV at most). Cells of twice the size moved 14 barriers by 0.09 eV on average (3.0% of their size, and 0.39 eV at most), and 12 vacancies' formation energies by 0.07 eV on average (2.3% of their size, and 0.29 eV at most). VASP in our DFT code's place moved 7 barriers by 0.01 eV on average (0.3% of their size, and 0.02 eV at most), and 4 vacancies' formation energies by 0.01 eV on average (0.3% of their size, and 0.02 eV at most). The search can miss a lower path or form. Of 53 routes that a test searched again, twice as hard and with other potentials, 4 ended with a saddle or a resting form over 0.1 eV lower, and 2 with one that much higher, by up to 23% of the barrier. Binding energies are less sure in proportion. The denser mesh moved 7 of them by 0.03 eV on average (9% of their size, and 0.06 eV at most), and the larger cells moved 10 by 0.04 eV (10%, and 0.14 eV at most).", "host": {"name": "RhAl", "structure": "CsCl type", "space_group": "Pm-3m (221)", "r²SCAN lattice constants, Å": [2.979, 2.979, 2.979], "r²SCAN bulk modulus, GPa": 213, "supercell": "108 sites, at least 12.64 Å from their images", "formation energy, eV per atom": {"r²SCAN": -1.16, "PBEsol": -1.09, "RPBE": -1.06, "optB86b-vdW": -1.07}, "r²SCAN mean Bader charges, e": {"Rh": -2.15, "Al": 2.15}, "r²SCAN chemical potentials, in eV from the pure elements'": {"Rh-rich (where Al vacancies cost nothing)": {"Rh": -0.2, "Al": -2.13}, "Al-rich (where Rh vacancies cost nothing)": {"Rh": -1.99, "Al": -0.34}}}, "values": {"migration barrier, eV": {"r²SCAN": 2.49, "PBEsol": 2.63, "RPBE": 2.23, "optB86b-vdW": 2.44}, "vacancy's formation energy, eV": {"against pure Al": {"r²SCAN": 2.13, "PBEsol": 2.22, "RPBE": 1.89, "optB86b-vdW": 2.02}, "Rh-rich (where Al vacancies cost nothing)": {"r²SCAN": 0.0, "PBEsol": 0.05, "RPBE": 0.0, "optB86b-vdW": 0.0}, "Al-rich (where Rh vacancies cost nothing)": {"r²SCAN": 1.78, "PBEsol": 1.98, "RPBE": 1.59, "optB86b-vdW": 1.73}}, "activation energy with equilibrium vacancies, eV": {"Rh-rich (where Al vacancies cost nothing)": {"r²SCAN": 2.58, "PBEsol": 2.82, "RPBE": 2.38, "optB86b-vdW": 2.59}, "Al-rich (where Rh vacancies cost nothing)": {"r²SCAN": 4.37, "PBEsol": 4.75, "RPBE": 3.96, "optB86b-vdW": 4.32}}, "binding energy of the lowest pair, eV": {"r²SCAN": -0.09, "PBEsol": -0.14, "RPBE": -0.15, "optB86b-vdW": -0.15}, "activation energy at a fixed concentration of vacancies, eV": {"r²SCAN": 2.58, "PBEsol": 2.77, "RPBE": 2.38, "optB86b-vdW": 2.59}, "r²SCAN binding energy of a pair 5.16 Å apart, eV": -0.13, "the path's highest hop that moves the guest": {"in which": "the guest moves 2.9 Å", "its top over the lowest pair, eV": {"r²SCAN": 2.49, "PBEsol": 2.63, "RPBE": 2.23, "optB86b-vdW": 2.44}}, "directions": "That barrier is for travel in all three dimensions.", "agreement": "r²SCAN, PBEsol, RPBE and optB86b-vdW put the migration barrier from 2.23 to 2.63 eV, a spread of 16% of r²SCAN's value."}, "rates": {"about": "Each is log₁₀ of a rate in s⁻¹, as ν exp(−E/kT) with that functional's energy. ν is 4.8 THz, the frequency in a sine-shaped well of the limiting hop's r²SCAN height, length and mass. That leaves out the entropy and the number of equivalent hops, which can add two or more decades, and an error of 0.1 eV is 0.75 decades at 400 °C.", "one pair's passages over the highest saddle": {"100 °C": {"r²SCAN": -20.9, "PBEsol": -22.8, "RPBE": -17.5, "optB86b-vdW": -20.2}, "400 °C": {"r²SCAN": -5.9, "PBEsol": -7.0, "RPBE": -4.0, "optB86b-vdW": -5.6}, "800 °C": {"r²SCAN": 1.0, "PBEsol": 0.3, "RPBE": 2.2, "optB86b-vdW": 1.2}}}, "the lowest form, in r²SCAN": {"form": "The guest is on a site of Al, 0.01 Å from its centre. Empty site: Al (4.2 Å from the guest).", "guest's nearest atoms' distances, Å": {"Rh": [2.59, 2.59, 2.61, 2.61, 2.61, 2.61, 2.61, 2.61], "Al": [2.94, 2.94, 2.95, 2.95, 2.96, 2.97]}, "guest's Bader charge, e": 0.43, "guest's Bader volume, Å³": 10.5, "guest's moment, μB": 2.08, "relaxation volume, Å³": -6.3, "atoms around the guest (x y z from it, Å)": "Rh 1.49 -1.51 1.49; Rh 1.49 1.51 1.49; Rh 1.50 -1.50 -1.52; Rh 1.50 1.50 -1.52; Rh -1.52 -1.50 1.50; Rh -1.52 1.50 1.50; Rh -1.51 -1.50 -1.51; Rh -1.51 1.50 -1.51; Al 0.01 -2.94 0.01; Al 0.01 2.94 0.01; Al 2.95 0.00 0.05; Al 0.05 0.00 2.95; Al -0.01 0.00 -2.96; Al -2.97 0.00 -0.01"}, "the highest saddle, in r²SCAN": {"on a hop in which": "the guest moves 2.9 Å", "guest's nearest atoms' distances, Å": {"Rh": [2.35, 2.35, 2.35, 2.35]}, "guest's Bader charge, e": 0.44, "guest's Bader volume, Å³": 12.8, "guest's moment, μB": 2.05, "relaxation volume, Å³": 0.8, "atoms around the guest (x y z from it, Å)": "Rh 1.65 0.00 -1.66; Rh 1.65 0.00 1.67; Rh -1.67 0.00 -1.65; Rh -1.66 0.00 1.66; Al 2.92 1.47 0.00; Al 2.92 -1.47 0.00; Al -0.01 1.47 -2.93; Al -0.01 -1.47 -2.93; Al -0.01 1.47 2.94; Al -0.01 -1.47 2.94; Al -2.94 -1.47 0.00; Al -2.94 1.47 0.00"}, "path": {"about": "Energies here are r²SCAN's with the quicker settings, over form A, which is the lowest with the final ones. These hops can be repeated without end, and each round advances the guest by 2.11 Å along [1 0 -1] on average.", "forms": {"A": {"energy, eV": 0.0, "form": "The guest is on a site of Al, 0.01 Å from its centre. Empty site: Al (4.2 Å from the guest)."}, "B": {"energy, eV": 0.13, "form": "The guest is on a site of Al, 0.04 Å from its centre. Empty site: Al (2.9 Å from the guest)."}}, "hops": [{"from": "A", "to": "B", "in which": "an atom of Al moves 2.86 Å", "top, eV": 2.17}, {"from": "B", "to": "B", "in which": "the guest moves 2.9 Å", "top, eV": 2.52}, {"from": "B", "to": "A", "in which": "an atom of Al moves 2.86 Å", "top, eV": 2.17}]}, "run_times": ["r²SCAN relaxation of the perfect supercell, in our DFT code (108 atoms): 87 s on 16 vCPUs (AMD EPYC).", "r²SCAN single points at the full cutoff, on the fine mesh with a search for lower electronic states, and on the coarse mesh, in our DFT code, 6 runs (107 to 108 atoms): 49 to 103 s each on one H100.", "single points in PBEsol, RPBE, optB86b-vdW, in our DFT code, 4 runs (107 to 108 atoms): 10 to 97 s each on one H100.", "relaxations of a reference crystal or molecule in each functional, in our DFT code, 8 runs (1 to 2 atoms): 6 to 29 s each on 8 vCPUs (AMD EPYC, Intel Xeon).", "a search for forms and paths with the learned potential PET-OMat-S 1.0, which only proposes structures (107 atoms): 671 s on 8 vCPUs (AMD EPYC).", "a stretch of the search for the lowest path, which is many r²SCAN relaxations and elastic bands, in our DFT code (107 atoms): 237 s on one H100.", "a search for single sites' forms with the learned potential PET-OMat-S 1.0, which only proposes structures, 2 runs (107 to 108 atoms): 63 to 154 s each on 4 vCPUs (AMD EPYC, Intel Xeon).", "r²SCAN relaxations of one site, in our DFT code, 2 runs (107 to 108 atoms): 57 to 181 s each on 8 vCPUs (AMD EPYC)."]}